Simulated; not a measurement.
{"formula": "Sc4CSe2", "space_group": "Cmmm", "property": "Bader charges", "method": {"name": "r²SCAN, with Bader's analysis of the density", "program": "our DFT code", "known_error": "In our tests on over 100 crystals, our DFT code's and VASP's mean charges of an element differed by 0.01 e in the median, and by about 0.3 e at most, in perchlorates, where our DFT code's match a calculation with all the electrons."}, "notes": ["Sites are numbered by element in the order of the structure's list, and are given only where an element's atoms differ by 0.05 e or more.", "A Bader charge is not an oxidation state: in a salt it's usually smaller, and in an alloy it also counts how the atoms share the space.", "Our own script averages the atoms' charges, and gives any maximum of the density on a bond between two like atoms of a non-metal or metalloid to those atoms.", "Electrons between the atoms, as in an electride, count as an atom's unless the density has a maximum there."], "values": {"mean_charges_e": {"Sc": 1.47, "C": -2.42, "Se": -1.73}, "charges_of_unlike_sites_e": {"Sc1": 1.41, "Sc2": 1.53}, "mean_basin_volumes_Å3": {"Sc": 14.8, "C": 20.9, "Se": 32.4}}, "structure": {"cell": {"a": 7.6, "b": 10.52, "c": 3.625}, "sites": [["Sc", "4g", 0.2995, 0, 0], ["Sc", "4j", 0, 0.286, 0.5], ["C", "2c", 0.5, 0, 0.5], ["Se", "4e", 0.25, 0.25, 0]], "relaxed_in": "r²SCAN", "starting_structure": "a calculated one from the Alexandria database"}, "ground_state": {"method": "r²SCAN", "program": "our DFT code", "energy_above_hull_meV_per_atom": 87, "magnetic_order": "none"}, "run_times": {"this_property": ["Our DFT code, r²SCAN single point with Bader charges (7 atoms, 600 k-points): 24 s on 4 vCPUs (AMD EPYC)."]}}